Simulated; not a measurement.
{"formula": "GaVO4", "space_group": "C2/m", "property": "point defect", "of": {"defect": "V on Ga's site"}, "method": {"name": "HSE06 supercell at one k-point, with the atoms held where r²SCAN left them after a search in PBEsol, and corrected for its size", "program": "VASP 6.6.1, with our DFT code for the band gap and the permittivities, and pydefect 0.10.1 for the correction"}, "notes": ["Charges from +2 to −2 were calculated, in a supercell of 96 atoms whose images lie 9.8 Å apart. There, at one mean-value k-point, away from Γ, VASP relaxed 25 defect structures with PBEsol, and then, with r²SCAN, the best at each charge that the defect held. A relaxation stops, often at its first step in the second functional, once it is predicted to gain under 4 meV more in the first or 8 meV in the second, and that gain is counted. One that runs out of steps may have up to 50 meV left. The size correction (after Kumagai and Oba) uses a static permittivity of 16 to 75 by axis.", "VASP then ran HSE06 on five of the defect's structures and on the perfect cell, with the atoms held. Those are the states that were stable in r²SCAN or might become so, with any other spin that lay lowest in PBEsol but that neither of the two could hold, and the hybrid hasn't tested any other charge. The valence-band top is the perfect cell's highest level, moved by r²SCAN's step from its k-point to the true top, and the gap of 3.7 eV is HSE06's by our DFT code.", "Where V has a partly filled d or f shell, its levels are less sure, since its structures and spins come from semilocal functionals, and a hybrid too can misplace such a shell.", "Only the nearest neighbours are listed, so longer bonds may be left out.", "In such a compound of V, HSE06's gap may be too wide as well as too narrow, and the levels' depths err with it.", "The remaining notes are on the crystal's structure and ground state.", "In our tests on thirteen oxides of pentavalent V, the gap in r²SCAN was from 13% narrower than the measured one to 30% wider, and more often wider."], "caution": "Some of these results are doubtful; see the notes after them.", "structure": {"cell": {"a": 12.028, "b": 3.615, "c": 6.548, "beta": 107.58}, "sites": [["Ga", "4i", 0.1991, 0, 0.3076], ["V", "4i", 0.0996, 0, 0.7348], ["O", "4i", 0.0488, 0, 0.3491], ["O", "4i", 0.1366, 0, 0.9978], ["O", "4i", 0.2557, 0, 0.6515], ["O", "4i", 0.3712, 0, 0.3046]], "relaxed_in": "r²SCAN", "starting_structure": "a calculated one from the Alexandria database"}, "values": {"host_band_gap_eV": 3.71, "stable_charges": [2, 0, -1], "further_charges_may_be_stable": true, "transition_levels": [{"charges": "+2/0", "above_valence_band_eV": 2.1, "below_conduction_band_eV": 1.61}, {"charges": "0/-1", "above_valence_band_eV": 2.89, "below_conduction_band_eV": 0.82}]}, "ground_state": {"method": "r²SCAN", "program": "our DFT code", "energy_above_hull_meV_per_atom": 24, "magnetic_order": "none"}, "notes_on_the_results": {"notes": ["As the Fermi level rises through the gap, the defect's charge goes from +2 to 0, then −1. (+2/0) lies 2.10 eV above the valence-band top and 1.61 eV below the conduction-band bottom. It takes more than one electron at once, but there the charge +1 lies 0.06 eV higher, so near that a negative U isn't shown. (0/−1) lies 2.89 eV above the valence-band top and 0.82 eV below the conduction-band bottom.", "Counting from the valence-band top, the study from r²SCAN's energies, in the same gap, has (+2/+1) at 2.34 eV; (+1/0) at 2.41 eV; (0/−1) at 2.91 eV.", "At a charge of +2, it has 5 O at 1.67 to 1.99 Å, where Ga had 6 O at 1.88 to 2.15 Å (of which 1 O is now 2.38 Å away). At a charge of 0, with two unpaired electrons and 77% of the atoms' spin on three V, it has 6 O at 1.69 to 2.34 Å, where Ga had 6 O at 1.88 to 2.15 Å. At a charge of −1, with three unpaired electrons and 82% of the atoms' spin on three V, it has 6 O at 1.73 to 2.33 Å, where Ga had 6 O at 1.88 to 2.15 Å.", "At a charge of 0, HSE06 leaves a force of 2.7 eV/Å, net of any in the perfect cell, on an atom, so that state might gain up to some tenths of an eV by relaxing.", "These further numbers aren't settled. A state at a charge of −2 isn't counted, since a carrier is held only weakly or loosely, and a distortion that wasn't calculated might trap it. If it is counted, then by HSE06's own states, at +2, +1, 0, −1 and −2, (−1/−2) lies 0.19 eV below the conduction-band bottom. The energy of so spread an electron depends on the cell. At its one k-point, the perfect crystal's lowest empty level lies 0.00 eV above the conduction-band bottom, and the electron gains up to 0.12 eV by exchange with itself.", "The remaining notes are on the crystal's structure and ground state.", "The crystal lies 24 meV per atom above another structure of this formula, one built by analogy with a form of InVO₄, in space group Cmcm."], "on_the_method": {"known_error": "This sort of defect wasn't checked systematically, but donors' levels deeper than 0.1 eV were 0.3 eV from measured ones on average, and anion vacancies' 0.5 eV."}}, "run_times": {"this_property": ["Our DFT code, r²SCAN single point (12 atoms, 80 k-points): 9 s on 4 vCPUs (Intel Xeon).", "Our DFT code, HSE06 single point with band energies (12 atoms, 80 k-points, bands at 7 k-points): 1.8 min on 16 vCPUs (Intel Xeon).", "Our DFT code, r²SCAN single point with band energies (12 atoms, 196 k-points, bands at 4 k-points): 8 s on 4 vCPUs (Intel Xeon).", "Our DFT code, r²SCAN DFPT Γ-point phonons, permittivity and Born charges with their ground state (12 atoms, 108 k-points, further k-points of its own for the field's response): 27 s on 16 vCPUs (AMD EPYC).", "pydefect, finite-size charge corrections, 27 runs: 2 to 5 s each on 4 vCPUs, summing to 87 s.", "Its runs, timed or not, include those on the perfect crystal, and the semilocal search for the defect's structures."]}}